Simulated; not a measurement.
{"material": "amorphous SiO₂/largely crystalline HfO₂ with an oxide layer of 50% Dy and 50% Ge", "family": "dipole layers between amorphous silica and largely crystalline hafnia", "design": {"dopant": "Ge", "codopant": "Dy", "share": 50}, "added_cations_1e14_per_cm2": {"Dy": 3.63, "Ge": 3.63}, "method": "Learned potentials made this structure. NEP89 quenched the two films, and PET-MAD relaxed them, and then, with every mass set to 25 u, melted the middle of the stack at 5000 K, held it at 3200 K for 4.5 ps, cooled it to 1400 K in 9 ps and then to 100 K, and relaxed it. r²SCAN in our DFT code at 500 eV (PAW, Γ point, dipole correction) then relaxed it for up to 12 steps, towards 0.12 eV/Å. Atoms tagged 0 stayed where the potentials put them, and those tagged 2 moved as one body. The undoped stacks' and crystalline oxides' values were calculated beforehand in our DFT code, with the same PAW files. A threshold shift is the vacuum step of a blank, which is the same stack with a layer of HfO₂, less this stack's. The learned potential is poor for open 4f shells, so it melted Y in place of Dy, and only the DFT relaxation tells the two apart. There Dy is trivalent, with its 4f electrons held in the core, so their levels are left out of the gap.", "check_against_measurements": "This method missed its check: for six elements, differences between mean shifts were 0.32 V off, where 0.25 was allowed and predicting no change gives 0.44. That supports a large change's direction, and not its size. The other quantities are unchecked. Measured with Dy alone, in other stacks: about −0.25 V from a 1 nm cap, of which an unknown share reached the interface (Van Elshocht et al., Journal of Vacuum Science and Technology B 27, 209, 2009). No measured shift was compared for Ge.", "limits": "There is no silicon channel, gate metal or fixed charge, and the layer was put at the interface by hand. The potentials have no explicit long-range electrostatics. PET-MAD's energies favour large dipoles more than r²SCAN's do, so it probably exaggerates differences between layers. The slab's free faces can set its gap. The melt's height is fixed by an assumed volume for each oxide, which the added thickness mostly repeats.", "note": "This is one small glass. Its step scatters from glass to glass by 0.6 to 1.2 V, depending on the layer, so only the mean of many is a prediction. A state's shares are as our DFT code divides it among the atoms, and another division would give other shares.", "caution": "Some of these results are doubtful; see the notes after them.", "zero_of_the_shifts": "The blank only adds HfO₂ to HfO₂, which should shift nothing, yet its vacuum step lies 0.26 ± 0.05 V from that of the stack with no layer, for an unknown cause. So the zero of these shifts is unsure by about that much, and those from the blank were mostly more negative than the measured ones. This layer's mean shift is negative from the blank and positive from the stack with no layer, so the calculation doesn't show which way it moves a threshold.", "threshold_shift_of_all_cells_V": {"mean": -0.188, "standard_error": 0.068, "cells": 127, "mean_from_the_stack_with_no_layer": 0.074}, "r2SCAN": {"vacuum_step_hafnia_less_silica_eV": -0.547, "slab_gap_eV": 3.539, "highest_filled_state_shares": {"O": 0.96, "Si": 0.0, "Hf": 0.04, "Dy": 0.0, "Ge": 0.0}, "lowest_empty_state_shares": {"O": 0.59, "Si": 0.02, "Hf": 0.12, "Dy": 0.01, "Ge": 0.27}, "threshold_shift_V": -1.294, "largest_force_left_eV_per_angstrom": 0.541, "dopants": {"Dy": {"effective_coordination_number": 5.46, "oxygen_bond_angstrom": 2.25, "share_of_its_oxygens_on_Si": 0.72, "share_of_its_oxygens_on_Hf": 0.56}, "Ge": {"effective_coordination_number": 4.14, "oxygen_bond_angstrom": 1.775, "share_of_its_oxygens_on_Si": 0.2, "share_of_its_oxygens_on_Hf": 0.8}}, "Si_O_Si_bridges": 40, "oxygens_on_one_Si": 16, "O_O_bonds": 0}, "structure_from_the_learned_potentials": {"cell_angstrom": [10.5, 10.5, 30.0], "elements": "O Si O Si O O Si Si O Si O Si O O O O Si O O O O Si Si O O O Si O O O O O Si O O O O Si O O O O Si O O Si Si Si O O O Si O O Si O O O O O O Si Si O O O O O Si Si Si Si O Hf O O Hf O O O Hf Hf O O O Hf O Hf O Hf O O Hf O O O O Hf O O O O O Hf Hf O O Hf Hf O O Hf Hf O Hf O O Hf O O O O O O O O Hf O Hf O Hf O O O O O O Hf O O O Hf Hf Hf Dy O O Ge Ge Dy O O O Dy O O O Ge Dy O O O O O O Ge", "tags": "0011100001111100010101111001100101010111011010111111001101100000000000111122222221121211112122221211111121212222222221211112222111221212111121111111111111111111111111", "positions_angstrom": [[10.264, 2.8, 5.766], [2.263, 7.018, 7.31], [5.858, 2.439, 18.66], [6.64, 10.38, 12.564], [3.92, 8.973, 10.122], [3.798, 2.827, 8.555], [10.419, 5.594, 7.806], [8.931, 3.667, 6.275], [3.517, 6.931, 6.307], [1.481, 1.223, 12.509], [4.317, 1.02, 10.408], [4.73, 2.492, 9.866], [6.372, 2.347, 9.675], [2.73, 0.612, 13.344], [2.628, 7.058, 8.891], [5.298, 7.05, 8.131], [6.586, 6.3, 8.724], [7.606, 9.431, 13.386], [7.691, 7.498, 8.788], [8.851, 6.773, 11.043], [1.378, 5.684, 7.127], [7.478, 2.393, 10.864], [3.908, 10.428, 14.256], [8.985, 2.489, 10.234], [1.845, 2.758, 12.124], [4.754, 1.205, 6.614], [3.985, 2.627, 6.951], [6.156, 9.702, 11.168], [4.813, 7.794, 17.214], [5.816, 10.239, 8.585], [1.142, 0.468, 6.396], [3.453, 8.866, 14.444], [9.658, 3.0, 8.836], [3.982, 0.643, 15.783], [2.437, 2.69, 6.403], [2.412, 4.982, 13.625], [10.167, 6.987, 8.582], [5.795, 4.77, 11.412], [4.636, 3.702, 10.953], [5.309, 0.176, 13.486], [7.506, 3.908, 5.489], [1.47, 8.365, 10.874], [5.055, 10.083, 10.059], [3.308, 9.922, 7.706], [7.335, 1.296, 12.034], [5.055, 7.336, 6.544], [0.597, 9.591, 10.296], [9.078, 7.581, 9.684], [6.194, 5.738, 10.187], [4.129, 2.647, 20.522], [9.548, 9.095, 10.137], [1.309, 4.208, 12.614], [1.452, 8.335, 6.802], [1.031, 9.946, 8.803], [2.885, 7.742, 10.342], [0.101, 4.168, 13.802], [5.306, 8.948, 6.32], [0.59, 5.061, 11.513], [5.537, 5.465, 12.808], [5.923, 6.235, 5.678], [10.247, 4.506, 8.988], [1.723, 9.815, 7.381], [6.281, 4.722, 6.25], [6.855, 5.044, 7.739], [4.933, 3.802, 6.322], [8.547, 2.899, 7.658], [9.44, 5.187, 6.585], [0.447, 2.175, 8.251], [0.943, 2.064, 6.682], [4.836, 10.209, 7.279], [10.414, 0.687, 14.934], [3.983, 6.419, 16.872], [9.197, 1.543, 15.544], [1.999, 2.162, 17.116], [0.643, 6.422, 24.448], [0.638, 8.864, 24.51], [9.392, 2.476, 24.087], [2.389, 6.471, 22.489], [4.138, 6.421, 24.446], [2.39, 1.224, 22.505], [2.389, 7.717, 24.078], [4.315, 3.952, 19.024], [2.676, 6.59, 15.87], [9.389, 9.196, 22.696], [1.33, 8.003, 20.217], [5.892, 2.476, 24.087], [7.249, 7.804, 19.424], [5.793, 1.21, 20.411], [0.163, 6.954, 15.029], [2.623, 6.619, 20.394], [5.886, 6.475, 22.489], [5.969, 5.119, 18.772], [0.642, 5.059, 22.971], [2.39, 3.942, 22.69], [7.64, 8.864, 24.511], [0.64, 3.621, 24.506], [7.432, 0.018, 20.85], [9.39, 7.72, 24.08], [8.633, 1.886, 18.35], [1.107, 3.767, 16.517], [4.306, 7.895, 19.896], [7.719, 4.143, 16.952], [3.361, 5.743, 18.248], [8.498, 8.497, 18.064], [4.14, 10.31, 22.987], [0.744, 0.107, 20.871], [9.392, 6.472, 22.492], [1.09, 5.237, 15.203], [7.641, 10.312, 22.99], [5.891, 3.946, 22.692], [7.641, 1.179, 24.464], [2.39, 2.474, 24.088], [0.64, 10.311, 22.988], [9.394, 3.942, 22.688], [7.643, 5.058, 22.969], [0.643, 1.177, 24.464], [4.138, 8.862, 24.508], [9.124, 1.12, 20.372], [4.141, 1.176, 24.463], [2.107, 3.376, 19.009], [4.23, 5.312, 20.768], [7.852, 7.232, 16.544], [0.304, 2.519, 20.543], [5.891, 9.2, 22.7], [7.644, 3.621, 24.502], [5.89, 1.228, 22.505], [5.889, 7.718, 24.078], [1.183, 0.725, 15.979], [7.084, 5.547, 15.861], [9.414, 9.979, 19.188], [4.14, 5.058, 22.971], [2.389, 9.197, 22.697], [7.526, 5.166, 20.769], [9.391, 1.223, 22.506], [5.102, 0.008, 18.358], [7.638, 6.424, 24.442], [2.578, 9.013, 17.873], [2.331, 1.588, 20.508], [1.104, 5.262, 20.709], [4.019, 0.174, 20.829], [4.139, 3.619, 24.504], [7.7, 3.858, 19.013], [0.896, 9.49, 19.093], [6.134, 6.486, 20.335], [3.911, 6.651, 13.506], [7.595, 2.501, 20.551], [10.272, 9.587, 14.787], [8.106, 1.175, 16.834], [5.102, 1.367, 17.07], [8.687, 8.091, 14.609], [6.545, 1.649, 16.167], [9.624, 4.505, 18.834], [7.24, 3.864, 11.612], [1.492, 8.601, 15.863], [7.91, 9.928, 16.846], [8.07, 5.94, 14.177], [3.44, 6.821, 11.51], [4.231, 8.919, 18.445], [9.056, 5.155, 12.302], [5.035, 5.645, 15.89], [0.226, 1.357, 13.524], [1.856, 0.848, 18.671], [0.918, 0.371, 11.256], [3.92, 2.742, 17.227], [10.494, 8.348, 17.598], [0.516, 4.014, 19.665]]}, "structure_after_r2SCAN": {"cell_angstrom": [10.5, 10.5, 30.0], "elements": "O Si O Si O O Si Si O Si O Si O O O O Si O O O O Si Si O O O Si O O O O O Si O O O O Si O O O O Si O O Si Si Si O O O Si O O Si O O O O O O Si Si O O O O O Si Si Si Si O Hf O O Hf O O O Hf Hf O O O Hf O Hf O Hf O O Hf O O O O Hf O O O O O Hf Hf O O Hf Hf O O Hf Hf O Hf O O Hf O O O O O O O O Hf O Hf O Hf O O O O O O Hf O O O Hf Hf Hf Dy O O Ge Ge Dy O O O Dy O O O Ge Dy O O O O O O Ge", "tags": "0011100001111100010101111001100101010111011010111111001101100000000000111122222221121211112122221211111121212222222221211112222111221212111121111111111111111111111111", "positions_angstrom": [[10.264, 2.8, 5.766], [2.263, 7.018, 7.31], [5.936, 2.303, 18.168], [6.73, 10.248, 12.439], [3.818, 9.046, 10.102], [3.798, 2.827, 8.555], [10.419, 5.594, 7.806], [8.931, 3.667, 6.275], [3.517, 6.931, 6.307], [1.688, 1.18, 12.283], [4.367, 1.048, 10.418], [4.755, 2.516, 9.857], [6.395, 2.344, 9.595], [2.934, 0.432, 12.963], [2.628, 7.058, 8.891], [5.298, 7.05, 8.131], [6.586, 6.3, 8.724], [7.752, 9.253, 13.094], [7.691, 7.498, 8.788], [9.025, 6.777, 11.077], [1.378, 5.684, 7.127], [7.473, 2.328, 10.805], [3.995, 10.303, 14.01], [9.027, 2.538, 10.258], [2.165, 2.64, 11.777], [4.754, 1.205, 6.614], [3.985, 2.627, 6.951], [6.134, 9.599, 11.076], [4.922, 7.693, 16.811], [5.816, 10.239, 8.585], [1.142, 0.468, 6.396], [3.563, 8.752, 14.195], [9.658, 3.0, 8.836], [3.871, 0.611, 15.478], [2.437, 2.69, 6.403], [2.734, 4.811, 13.353], [10.167, 6.987, 8.582], [5.934, 4.749, 11.425], [4.728, 3.733, 10.948], [5.474, 0.049, 13.432], [7.506, 3.908, 5.489], [1.442, 8.299, 10.875], [5.02, 10.081, 10.036], [3.308, 9.922, 7.706], [7.384, 1.176, 11.898], [5.055, 7.336, 6.544], [0.6, 9.543, 10.274], [9.085, 7.592, 9.678], [6.314, 5.734, 10.204], [4.201, 2.473, 20.031], [9.534, 9.103, 10.121], [1.726, 4.141, 12.219], [1.452, 8.335, 6.802], [1.031, 9.946, 8.803], [2.892, 7.732, 10.338], [0.421, 4.04, 13.284], [5.306, 8.948, 6.32], [1.08, 5.014, 11.094], [5.79, 5.448, 12.847], [5.923, 6.235, 5.678], [10.247, 4.506, 8.988], [1.723, 9.815, 7.381], [6.281, 4.722, 6.25], [6.855, 5.044, 7.739], [4.933, 3.802, 6.322], [8.547, 2.899, 7.658], [9.44, 5.187, 6.585], [0.447, 2.175, 8.251], [0.943, 2.064, 6.682], [4.836, 10.209, 7.279], [10.48, 0.432, 14.526], [4.115, 6.308, 16.498], [9.135, 1.185, 14.962], [2.136, 1.875, 16.6], [0.709, 6.26, 23.92], [0.704, 8.702, 23.981], [9.458, 2.314, 23.558], [2.455, 6.309, 21.961], [4.204, 6.259, 23.918], [2.456, 1.062, 21.977], [2.455, 7.555, 23.55], [4.356, 3.814, 18.573], [2.789, 6.44, 15.499], [9.455, 9.034, 22.168], [1.353, 7.844, 19.711], [5.958, 2.314, 23.559], [7.338, 7.544, 18.746], [5.865, 1.04, 19.896], [0.394, 6.738, 14.501], [2.676, 6.493, 19.894], [5.952, 6.313, 21.96], [6.01, 4.948, 18.303], [0.708, 4.896, 22.443], [2.456, 3.78, 22.161], [7.707, 8.702, 23.983], [0.706, 3.458, 23.977], [7.499, -0.144, 20.316], [9.456, 7.558, 23.551], [8.715, 1.779, 17.778], [1.195, 3.462, 16.01], [4.39, 7.761, 19.449], [7.755, 4.154, 16.416], [3.426, 5.623, 17.826], [8.522, 8.313, 17.38], [4.206, 10.148, 22.459], [0.788, -0.051, 20.333], [9.459, 6.31, 21.964], [1.274, 5.027, 14.815], [7.707, 10.15, 22.461], [5.958, 3.784, 22.164], [7.707, 1.016, 23.936], [2.456, 2.311, 23.559], [0.706, 10.148, 22.46], [9.46, 3.78, 22.159], [7.709, 4.896, 22.44], [0.709, 1.014, 23.936], [4.204, 8.7, 23.979], [9.181, 0.942, 19.809], [4.207, 1.014, 23.934], [2.185, 3.195, 18.491], [4.288, 5.164, 20.278], [8.029, 7.131, 15.682], [0.355, 2.356, 19.991], [5.957, 9.038, 22.171], [7.71, 3.459, 23.974], [5.957, 1.066, 21.977], [5.955, 7.556, 23.55], [1.07, 0.337, 15.756], [7.211, 5.408, 15.124], [9.456, 9.803, 18.601], [4.206, 4.896, 22.442], [2.455, 9.034, 22.168], [7.614, 5.03, 20.24], [9.457, 1.06, 21.978], [5.146, -0.086, 17.9], [7.704, 6.261, 23.914], [2.645, 8.801, 17.419], [2.39, 1.445, 20.0], [1.19, 5.087, 20.171], [4.095, -0.008, 20.318], [4.205, 3.457, 23.975], [7.788, 3.748, 18.475], [0.93, 9.323, 18.572], [6.211, 6.333, 19.8], [4.061, 6.612, 13.435], [7.685, 2.352, 19.992], [10.444, 9.377, 14.074], [8.087, 1.015, 16.33], [5.182, 1.335, 16.671], [9.028, 7.69, 13.627], [6.554, 1.588, 15.657], [9.715, 4.385, 18.284], [7.3, 3.776, 11.562], [1.528, 8.42, 15.421], [7.716, 9.828, 16.5], [8.464, 5.504, 13.57], [3.581, 6.804, 11.418], [4.292, 8.82, 18.019], [9.453, 4.804, 11.756], [5.152, 5.586, 15.471], [0.576, 1.412, 13.412], [2.025, 0.646, 18.195], [0.901, 0.353, 11.154], [3.994, 2.695, 16.755], [10.548, 8.152, 17.055], [0.596, 3.85, 19.112]]}, "notes_on_the_results": {"known_limit": "Where our DFT code holds a lanthanide's 4f shell in the core, it uses pslibrary's PAW files with an added f projector. That projector was set by agreement with VASP, so a repeat in VASP isn't wholly independent. "}, "run_times": ["melt and quench of 2 cells with the learned potential PET-MAD, 64 runs (166 atoms): 1,964 to 5,375 s each on 4 vCPUs (AMD EPYC, Intel Xeon).", "r²SCAN relaxation in our DFT code, 128 runs (166 atoms): 105 to 1,311 s each on 16 vCPUs (AMD EPYC, Intel Xeon).", "HSE06 single point in our DFT code, 4 runs (166 atoms): 472 to 553 s each on 16 vCPUs (AMD EPYC)."]}